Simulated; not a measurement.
{"defect": "a vacancy of O", "place": "4.4 Å from the electrode's outer plane at interface 2, in the monoclinic HfO₂", "stack": "monoclinic HfO₂(010) between TiN(001) electrodes", "series": ["A vacancy of O (4-fold in the interior), in a stack of monoclinic HfO₂(010) between TiN(001) electrodes, by its depth"], "model": "The clean cell has 288 atoms and an area of 107 Å², with sides of 10.6 and 10.7 Å. It repeats the electrode and the oxide with no vacuum, so it's a shorted capacitor with two interfaces, whose outer planes of metal are 21.5 Å apart. The electrode is 5 atomic planes of rock-salt TiN(001). It's strained by +2.5% and −3.0% in the plane, to fit the oxide, which has r²SCAN's lattice. The oxide has its exact formula, with no further oxygen for the electrode. From interface 1 to 2, its planes of 8 cations have 12, 12, 16, 16, 16, 16, 13 and 11 O atoms before, between and after them. The electrode has drawn O outwards, so that the oxide's outer layers are rebuilt and have O vacancies of their own. The learned potential PET-MAD annealed its faces from 2200 K, with springs that kept the electrode whole and the layers from mixing. r²SCAN took the lowest of 3 such stacks, tried 14 local disturbances on it (none of the last round lowered it by over 0.06 eV), and relaxed its atoms and period. It is one model, and a real interface has many structures. ", "method": "Plane-wave PAW DFT, with waves that fade out about a cutoff of 510 eV and end at 561, a shifted 2×2×1 k-mesh and 0.2 eV of Gaussian smearing, extrapolated to none. The meta-GGA r²SCAN and the screened hybrid HSE06 each relaxed all the atoms, and the meta-GGA LAK is a single point on r²SCAN's structures. Each functional's last run had a search for lower electronic states, and a free spin unless a note says otherwise. A hybrid gives the oxide the widest gap of these, and is the least suited to the metal. The learned potential PET-MAD relaxed 11 starts at this site. r²SCAN relaxed 4 of the resulting forms and the unrelaxed site, and then the lowest with its ions moved as for a higher and a lower charge. HSE06 began from r²SCAN's lowest, from any near rival of another charge, from the unrelaxed site, and with those moves if a level lay near the Fermi level. Before r²SCAN's lowest form was chosen, another learned potential relaxed 64 distortions of the best so far, which gave no new form to try. The lattice is the clean stack's. Every formation energy includes r²SCAN's step to a 4×4×1 mesh, which is −0.00 eV. The oxide's band edges are its bulk's in the same functional, lined up by the potential at its inner atoms. The cell is neutral, so any charge on the defect comes from the electrodes, whose Fermi level sets it. Every value is for this cell's 9.4 × 10¹³ defects per cm², with no correction to a lone defect. Inside the oxide that density favours smaller charges, lowers a positive defect's levels and raises a negative one's. No value has vibrations or temperature.", "known_errors": "Against 10 measured barriers for electrons, in stacks with stoichiometric interfaces, HSE06 was 1.34 eV off on average (42% of their size), mostly too low. That failed our check, as it did no better between like cases than predicting no change. Against 8 measured barriers for electrons, in stacks with oxidised interfaces, HSE06 was 0.80 eV off on average (25% of their size), mostly too low. That failed our check, as it did no better between like cases than predicting no change. A defect's shift of the barrier had the measured sign in 9 of 9 cases in HSE06, as a median over sites, though 7 of those medians were under 0.1 eV. No formation energy or size of a shift was checked. Where this model's barriers differ from a real gate's, a defect inside the oxide can take another charge there, and its energy differs by about its charge times that. In r²SCAN, doubling the cell's area (at one k-point) lowered the formation energies of charged defects inside the oxide by 0.07 to 0.21 eV in HfO₂ (four cases, averaging 3.5% of their mean size) and by 0.4 to 0.5 eV in SiO₂ (three, 23%). It moved two in amorphous Al₂O₃ by −0.1 and +0.7 eV, the second of which had rebuilt the small cell's glass, and two at an interface by up to 0.06 eV. A harder search, from other random starts, agreed within 0.02 eV in 22 of 23 sampled cases, and lowered one O vacancy in a glass by 1.4 eV (23%). Both used only PET-MAD. Further starts from another learned potential lowered 5 of 50 cases by over 0.1 eV, by a median of 0.4 eV (19%) and up to 4.8, and the method says whether this case had those. No search annealed, so a lower form can still be missed, above all in a glass.", "notes": ["The clean oxide has filled states of its own in its gap, 0.6 eV under the Fermi level in r²SCAN."], "conventions": "A formation energy exchanges atoms with O₂ molecules. Edges and peaks count from the Fermi level, and the near atoms' places from the defect, with z rising through the oxide from interface 1 to 2. The barrier runs from the Fermi level to the oxide's conduction edge, and HSE06's is for its own relaxed stack. The bands' shift fades towards a far electrode because the two are shorted. The barrier's shift follows that of the bands back to the nearer interface, and a positive one raises the electrode's effective work function. A peak is one in the density of Kohn–Sham states on the oxide's atoms near the defect, between −5 and +2.8 eV, and isn't a charge transition level. An orbital of both spins that lay wholly on those atoms would count as two states. The energy of moving this site's O atom elsewhere is the vacancy's formation energy plus that of the O in its new place, in a separate cell with r²SCAN's structure, so the two don't interact. A negative scavenging energy means that the electrode's interior would take it. An O that is added at the interface often takes another's site and pushes that one along it or into the oxide, so its energy depends on this model's structure.", "the_site_in_the_clean_stack_in_r²SCAN": [{"atom": "O263", "bonds_angstrom": ["Hf 2.11", "Hf 2.14", "Hf 2.14", "Hf 2.23"], "bader_charge": -1.38}], "formation_energy_eV": {"HSE06": 6.01, "LAK": 6.14, "r²SCAN": 6.26}, "scavenging_energies_eV": {"on an inner site of the electrode's N, which is pushed towards the interface or into it": {"HSE06": 6.37, "LAK": 6.4, "r²SCAN": 6.35}, "in a vacancy of N that the electrode already has": {"HSE06": 2.0, "LAK": 1.7, "r²SCAN": 1.69}}, "shift_of_that_barrier_eV": {"HSE06": 0.0, "LAK": 0.03, "r²SCAN": 0.02}, "agreement_of_the_functionals": {"formation_energy": "the same sign in all, with a spread of 0.25 eV, or 4% of its mean size", "shift_of_the_barrier": "within 0.02 eV of zero in some, with a spread of 0.03 eV"}, "relaxed_structure": {"HSE06": {"bonds_angstrom": {"Hf253": {"O245": 2.07, "O268": 2.07, "O257": 2.11, "O241": 2.11, "O238": 2.35, "Hf273": 3.08}, "Hf251": {"O235": 2.1, "O259": 2.1, "O247": 2.15, "O237": 2.15, "O267": 2.2, "O241": 2.23}, "Hf273": {"O285": 2.14, "O281": 2.18, "O270": 2.23, "O258": 2.25, "O269": 2.28, "O267": 2.48, "Hf253": 3.08}, "Hf279": {"O283": 2.08, "O286": 2.09, "O271": 2.1, "O285": 2.22, "O269": 2.25, "O268": 2.34, "N12": 2.66}}, "distances_across_the_vacancy_angstrom": {"Hf253–Hf273": {"now": 3.08, "clean": 3.16}, "Hf273–Hf279": {"now": 3.17, "clean": 3.2}, "Hf253–Hf279": {"now": 3.49, "clean": 3.51}, "Hf253–Hf251": {"now": 3.52, "clean": 3.54}, "Hf251–Hf273": {"now": 3.6, "clean": 3.69}, "Hf251–Hf279": {"now": 3.81, "clean": 3.84}}, "largest_move_of_a_host_atom_angstrom": {"within 5 Å": 0.14, "beyond": 0.05}, "near_atoms_angstrom": {"Hf273": [-0.77, 1.48, 1.26], "Hf253": [1.36, 1.27, -0.96], "Hf251": [-1.31, -1.0, -1.3], "Hf279": [1.11, -1.04, 1.65], "O241": [0.15, 0.29, -2.38], "O285": [-0.93, -0.41, 2.26], "O267": [-2.52, 0.13, 0.15], "O268": [2.53, -0.13, 0.03], "O269": [1.32, 1.15, 2.1], "O271": [1.1, -2.52, 0.15], "O259": [-1.63, -2.65, -0.05], "O258": [-2.15, 2.7, -0.04], "O235": [-0.33, -2.11, -2.77], "O237": [-2.47, 0.37, -2.48], "O257": [2.81, 2.45, 0.01], "Hf280": [-3.06, -0.15, 2.22], "O248": [2.48, -2.09, -2.04], "O283": [0.56, -2.87, 2.48], "O238": [2.82, 0.4, -2.59], "O245": [1.45, 2.96, -2.15], "O286": [3.09, -1.1, 2.3], "O270": [-2.69, 1.99, 2.28], "O281": [-0.37, 3.43, 2.15], "O247": [-3.05, -2.06, -1.97], "N12": [1.02, -0.95, 4.3]}}, "r²SCAN": {"bonds_angstrom": {"Hf253": {"O245": 2.07, "O268": 2.07, "O241": 2.1, "O257": 2.11, "O238": 2.34, "Hf273": 3.08}, "Hf251": {"O235": 2.09, "O259": 2.1, "O247": 2.15, "O237": 2.15, "O267": 2.19, "O241": 2.23}, "Hf273": {"O285": 2.14, "O281": 2.17, "O270": 2.24, "O258": 2.24, "O269": 2.28, "O267": 2.48, "Hf253": 3.08}, "Hf279": {"O283": 2.08, "O286": 2.09, "O271": 2.09, "O285": 2.21, "O269": 2.26, "O268": 2.32, "N12": 2.67}}, "distances_across_the_vacancy_angstrom": {"Hf253–Hf273": {"now": 3.08, "clean": 3.17}, "Hf273–Hf279": {"now": 3.17, "clean": 3.2}, "Hf253–Hf279": {"now": 3.48, "clean": 3.49}, "Hf253–Hf251": {"now": 3.51, "clean": 3.54}, "Hf251–Hf273": {"now": 3.6, "clean": 3.7}, "Hf251–Hf279": {"now": 3.8, "clean": 3.83}}, "largest_move_of_a_host_atom_angstrom": {"within 5 Å": 0.16, "beyond": 0.05}}}, "electrons": {"HSE06": {"oxide_edges_nearest_the_defect_in_the_clean_stack_eV": {"valence": -4.62}, "those_edges_as_the_layer_of_defects_shifts_them_eV": {"valence": -4.62}, "peaks_that_it_adds_in_that_gap": [{"eV": -1.79, "state": "filled", "states_on_the_near_atoms": 1.7, "mostly_on": ["Hf273", "Hf253", "Hf251", "Hf279"]}], "bader_electrons_gained_by_the_electrode": 0.01, "bader_charges": {"Hf253": 2.03, "Hf251": 2.6, "Hf273": 1.56, "Hf279": 2.55}, "their_changes_from_the_clean_stack": {"Hf253": -0.37, "Hf251": -0.19, "Hf273": -0.55, "Hf279": -0.21}, "spin_on_the_near_atoms_muB": 0.0, "shift_of_the_oxide's_bands_eV_by_distance_from_that_interface": {"5 Å": 0.0, "9 Å": 0.01, "11 Å": -0.01, "14 Å": -0.01, "17 Å": -0.01}}, "LAK": {"oxide_edges_nearest_the_defect_in_the_clean_stack_eV": {"valence": -3.92}, "those_edges_as_the_layer_of_defects_shifts_them_eV": {"valence": -3.91, "conduction": 0.9}, "peaks_that_it_adds_in_that_gap": [{"eV": -1.53, "state": "filled", "states_on_the_near_atoms": 1.7, "mostly_on": ["Hf273", "Hf253", "Hf251", "Hf279"]}], "bader_electrons_gained_by_the_electrode": 0.01, "bader_charges": {"Hf253": 2.05, "Hf251": 2.61, "Hf273": 1.51, "Hf279": 2.56}, "their_changes_from_the_clean_stack": {"Hf253": -0.37, "Hf251": -0.19, "Hf273": -0.58, "Hf279": -0.19}, "spin_on_the_near_atoms_muB": 0.0, "shift_of_the_oxide's_bands_eV_by_distance_from_that_interface": {"5 Å": 0.01, "9 Å": 0.02, "11 Å": 0.01, "14 Å": 0.0, "17 Å": 0.0}}, "r²SCAN": {"oxide_edges_nearest_the_defect_in_the_clean_stack_eV": {"valence": -3.79}, "those_edges_as_the_layer_of_defects_shifts_them_eV": {"valence": -3.79, "conduction": 0.8}, "peaks_that_it_adds_in_that_gap": [{"eV": -1.38, "state": "filled", "states_on_the_near_atoms": 1.7, "mostly_on": ["Hf273", "Hf253", "Hf251", "Hf279"]}], "bader_electrons_gained_by_the_electrode": 0.0, "bader_charges": {"Hf253": 2.0, "Hf251": 2.55, "Hf273": 1.57, "Hf279": 2.5}, "their_changes_from_the_clean_stack": {"Hf253": -0.37, "Hf251": -0.2, "Hf273": -0.52, "Hf279": -0.21}, "spin_on_the_near_atoms_muB": 0.0, "shift_of_the_oxide's_bands_eV_by_distance_from_that_interface": {"5 Å": 0.01, "9 Å": 0.01, "11 Å": 0.0, "14 Å": 0.0, "17 Å": 0.0}}}, "run_times": ["search of the defect's forms with the learned potential PET-MAD, 5 runs (287 to 289 atoms): 107 to 526 s each on 16 vCPUs (AMD EPYC).", "relaxation with r²SCAN, 15 runs (287 to 289 atoms): 193 to 706 s each on 16 vCPUs (AMD EPYC).", "single point with r²SCAN, 12 runs (287 to 289 atoms): 289 to 1,411 s each on 32 vCPUs (AMD EPYC, AMD EPYC 9755).", "relaxation with r²SCAN, 7 runs (287 atoms): 551 to 2,520 s each on 32 vCPUs (AMD EPYC, AMD EPYC 9755, Intel Xeon).", "relaxations with a learned potential, and not DFT, 5 runs (287 to 289 atoms): 9 to 16 s each on one shared H100.", "single point with HSE06, 6 runs (287 to 289 atoms): 215 to 314 s each on one H200.", "relaxation with HSE06 (288 atoms): 38 s on one H200.", "relaxation with HSE06, 3 runs (287 atoms): 1,631 to 3,341 s each on 60 vCPUs (AMD EPYC).", "single point with HSE06 (287 atoms): 234 s on one H100.", "single point with LAK, 6 runs (287 to 289 atoms): 785 to 2,077 s each on 32 vCPUs (AMD EPYC, AMD EPYC 9755, Intel Xeon).", "survey of an interstitial's places with the learned potential PET-MAD, 2 runs (289 atoms): 107 to 185 s each on 16 vCPUs (AMD EPYC).", "single point with PBEsol, 5 runs (287 to 289 atoms): 450 to 1,137 s each on 32 vCPUs (AMD EPYC)."]}